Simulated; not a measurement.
{"formula": "NiIr2Zn", "space_group": "C2/m", "property": "magnetocrystalline anisotropy and orbital moments", "method": {"name": "r²SCAN with spin–orbit coupling, in the projected form, by second variation, summed by tetrahedra, without the spins' canting", "program": "dft", "known_error": "On 20 ferromagnetic metals in our tests, given their measured structures and orders, it had the measured easy direction for 16 and the anisotropy constant within a factor of two for 10, but another order can reverse its sign. r²SCAN has no unique form for spins that can tilt. On 60 random magnets with small cells, in the DFT code but with smearing, older PAW data and coarser k-meshes, the spin–orbit part in its multicollinear form, which we trust less, differed from the projected form's by a median of 21%, and had the other sign for 6."}, "notes": ["The anisotropy field is 2K/M, the magnetic hardness is √(K/μ₀M²), and the bound on the energy product is for a coercivity as large as that field.", "With so heavy an element, second variation can be a third off a self-consistent result.", "The anisotropy is for 0 K, and includes the dipolar energy. We haven't tested the orbital moments against measurements.", "The remaining notes are on the crystal's structure and ground state.", "r²SCAN can give a metal moments that are too large, or that the real one lacks, and can choose the wrong order."], "values": {"anisotropy_constant_MJ_per_m3": 1.9, "anisotropy_energy_meV_per_magnetic_atom": 0.63, "easy_axis": "[0.14 0 1]", "hard_axis": "[1 0 −0.15]", "direction_is_clear_of_the_k_point_error": true, "anisotropy_field_T": 18, "magnetic_hardness_parameter": 5.86, "bound_on_the_energy_product_kJ_per_m3": 14, "spin_magnetisation_T": 0.26, "orbital_moments_μB": {"spins along [0.14 0 1]": {"Ni": 0.01, "Ir": 0.052}, "spins along b": {"Ni": 0.014, "Ir": 0.054}}}, "structure": {"cell": {"a": 8.559, "b": 2.704, "c": 4.665, "beta": 100.88}, "sites": [["Ni", "2a", 0, 0, 0], ["Ir", "4i", 0.2521, 0, 0.7553], ["Zn", "2d", 0, 0.5, 0.5]], "relaxed_in": "r²SCAN", "starting_structure": "a calculated one from the Alexandria database"}, "ground_state": {"method": "r²SCAN", "program": "dft", "energy_above_hull_meV_per_atom": 37, "magnetic_order": "ferromagnetic"}, "notes_on_the_results": {"notes": ["Spin–orbit coupling is added to the collinear state by second variation. In r²SCAN the spin moments within atomic spheres are Ni 0.77, Ir 0.24 μB.", "The easiest direction is [0.14 0 1]. Spins along b cost 0.63 meV per magnetic atom more, and along [1 0 −0.15], the hardest, 1.81. The barrier between the first two is K = 1.90 MJ/m³, to within about 0.18 from the k-points and how they are summed.", "In meV per magnetic atom, the energy along b less that along [0.14 0 1] is made of +0.51 from spin–orbit coupling in second variation with smearing, +0.12 from removing the smearing and +0.00 from the dipolar fields between the atoms (without a sample's shape). Half the change in each element's spin–orbit energy is Ni −0.28, Ir +0.75, Zn +0.03. That splits what two elements cause together equally between them, and would add up to the first part if second order were exact.", "Orbital moments are means over a site's atoms, projected on orthogonalised (Löwdin) atomic orbitals, in second variation, and positive where parallel to the atom's spin.", "The dipolar part is summed over the spin density of the run without spin–orbit coupling. It leaves out each atom's field on itself, taking an atom to be all the points that lie nearest to it.", "In its projected form, r²SCAN sees the spin density only along the direction that is being tested, so a tilt of the spins away from that direction has no exchange field. Symmetry lets the spins cant when they lie along some of these directions. The projected form leaves out the energy of that canting, which can exceed the whole anisotropy, and reverse its sign.", "By the DFT code's own check, second variation's spin–orbit part may be off even in sign, through terms of higher order in the coupling or too coarse a k-mesh.", "The finest k-mesh has 21,168 points. The directions' energies are summed on it by tetrahedra, which have no smearing but converge more slowly with the k-mesh. The density, the spin and orbital moments and the elements' shares have a Gaussian smearing of 0.1 eV. The PAW data and the cutoff, of 627 eV, are the defaults of the DFT code."]}, "run_times": {"this_property": ["r²SCAN single point (4 atoms, 784 k-points, spin-polarised): 29 s on 4 vCPUs (Intel Xeon).", "NumPy and SciPy, dipolar sum over the spin density: 1 s on 4 vCPUs (Intel Xeon).", "r²SCAN single point with force-theorem magnetic anisotropy, continued from the converged state, 2 runs (4 atoms, 784 k-points, spin-polarised): 4.4 min (6,272-point k-mesh for the non-self-consistent bands) and 10 min (21,168-point k-mesh for the non-self-consistent bands) on 4 vCPUs (Intel Xeon).", "Together these used 62 vCPU-minutes."]}}